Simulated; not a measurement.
{"formula": "Ge8Te7Se", "space_group": "R3m", "property": "point defect", "of": {"defect": "Te on Ge's site", "site": ["Ge", "3a", 0, 0, 0.4993]}, "method": {"name": "r²SCAN+rVV10 supercell at one k-point, searched from several starting structures in PBEsol, corrected for its size, and set against HSE06's band edges, with the energies from a larger supercell of 128 atoms at four k-points", "program": "VASP 6.6.1, with our DFT code for the band edges and the permittivity, and pydefect 0.10.1 for the correction", "known_error": "This sort of defect wasn't checked systematically, but donors' levels deeper than 0.1 eV were 0.4 eV from measured ones on average, and anion vacancies' 0.6 eV; formation energies were 0.5 eV off for Schottky and Frenkel pairs, nearly all in halides, and a like calculation of neutral oxygen vacancies was 0.8 eV off; those tests had no larger supercell."}, "notes": ["Only the nearest neighbours are listed, so longer bonds may be left out."], "caution": "Some of these results are doubtful; see the notes after them.", "structure": {"cell": {"a": 8.284, "c": 21.624}, "sites": [["Ge", "3a", 0, 0, 0], ["Ge", "3a", 0, 0, 0.4993], ["Ge", "9b", 0.1585, 0.8415, 0.8318], ["Ge", "9b", 0.1654, 0.8346, 0.334], ["Te", "3a", 0, 0, 0.2663], ["Te", "9b", 0.1665, 0.8335, 0.0991], ["Te", "9b", 0.1666, 0.8334, 0.5991], ["Se", "3a", 0, 0, 0.7716]], "relaxed_in": "r²SCAN+rVV10", "starting_structure": "an ordered model of a disordered alloy, made by putting other elements into a structure from the Materials Project or the Crystallography Open Database and relaxing it with the learned potential PET-OMat"}, "values": {"host_band_gap_eV": 0.62, "stable_charges": null, "transition_levels": [{"charges": "+1/-2", "above_valence_band_eV": null, "below_conduction_band_eV": null}], "formation_energy_with_fermi_level_at_valence_band_top_eV": {"+1": 1.0, "0": 1.38, "-2": 1.96}, "formation_energy_with_fermi_level_in_mid_gap_eV": null, "growth_for_these_energies": {"favours_the_defect": "most", "chemical_potentials_from_elements_at_0_K_eV": {"Te": -0.07, "Ge": -0.07}, "in_equilibrium_with": ["the phases into which the crystal would decompose, in its place", "solid GeTe from Alexandria", "solid GeSe₂ from the Materials Project"]}, "opposite_growth": {"chemical_potentials_from_elements_at_0_K_eV": {"Te": -0.14, "Ge": 0.0}, "in_equilibrium_with": ["the phases into which the crystal would decompose, in its place", "elemental Ge", "solid GeSe from Alexandria"], "adds_to_formation_energy_eV": 0.13}, "unpaired_electrons": {"+1": 1, "-2": 0}}, "ground_state": {"method": "r²SCAN+rVV10", "program": "our DFT code", "energy_above_hull_meV_per_atom": 37, "magnetic_order": "none"}, "notes_on_the_results": {"notes": ["Charges from +2 to −2 were calculated, in a supercell of 64 atoms whose images lie 12.0 Å apart. There, at one mean-value k-point, away from Γ, VASP relaxed 22 defect structures with PBEsol, and then, with r²SCAN+rVV10, the best at each charge that the defect held. A relaxation stops, often at its first step in the second functional, once it is predicted to gain under 4 meV more in the first or 8 meV in the second, and that gain is counted. One that runs out of steps may have up to 50 meV left. The size correction (after Kumagai and Oba) uses a static permittivity of 32 to 88 by axis, from our DFT code's perturbation theory with r²SCAN. That functional gives this crystal a direct gap of only 0.50 eV, so the permittivity is a rough one, from a coarse k-mesh that avoids the points of high symmetry. Of three sites it is on the one that is lowest at a charge of +2, by 0.01 and 0.06 eV in PBEsol. Its other charges were started only there, and on another site its levels may differ. Of the four sites that Ge has, only three were calculated.", "Aligned by the mean electrostatic potential, HSE06's valence-band top lies 0.08 eV below r²SCAN+rVV10's, and its conduction-band bottom 0.11 eV above r²SCAN+rVV10's, whose gap is 0.43 eV with the supercell's settings. These values leave out spin–orbit coupling, which narrows the ground state's gap by 0.08 eV. Unless it is said below, a deep level stays put while those edges move, so its depth changes by that edge's shift.", "With r²SCAN+rVV10, VASP also relaxed the states that the first supercell counted, and that come within 1 eV of being stable, in a larger supercell, of 128 atoms whose images lie 16.6 Å apart, and corrected them likewise. That changed their energies by −0.02 eV at +1, +0.02 eV at 0 and +0.04 eV at −2. Those relaxations had one k-point, and the energies are from a last single point on a shifted 2×2×2 mesh, which is four k-points. In the first supercell the perfect crystal's atoms relaxed by 0.11 Å (root mean square) from the structure that gives its band edges, and in the larger by only 0.01 Å. So the first move is taken to be an artefact of that cell's one k-point, and those changes include undoing it. The search for the defect's site and structures, and for the charges that it holds, was made in the first cell, so a lower site or state may have been missed, and the bond lengths that are given here are rough. The results include those changes, while the structures and the energy of any state that wasn't run there are the first cell's. Counting from the valence-band top, the first cell alone gave (+1/−2) at 0.30 eV. Not all of that is settled.", "Not every state passed its checks in the larger supercell: at a charge of −1, a carrier spread further into the band's own states there. So that cell gives no settled energy at a charge of −1. Any figure for that charge is only rough, and takes its change from the nearest states that passed, as +0.03 eV at −1. That leaves the list of stable charges, the formation energy in mid-gap and the level (+1/−2) unsettled.", "The structure changes from the first supercell to the larger, by about 0.3 Å at a charge of −2. That is partly because the crystal's own move is undone. The energy at such a charge is the larger cell's, while any structure that is described for it is the first cell's, which a larger crystal may not have.", "At a charge of +1, with one unpaired electron and 44% of the atoms' spin on two Te, it has 6 Te at 2.86 to 3.38 Å, where Ge had 6 Te at 2.80 to 3.22 Å. At a charge of −2, it has 3 Te at 2.76 to 3.40 Å and 2 Ge at 2.79 to 2.82 Å, where Ge had 6 Te at 2.80 to 3.22 Å, and lies 1.5 Å off the site, and one Te atom has moved 0.9 Å away from the defect's site.", "These energies put the crystal 37 meV per atom above its competing phases of other formulas, so it is taken as level with them, which narrows the chemical potentials' range or fixes them.", "No figures are given for its capture of a hole at a charge of 0, since the atoms' relaxation between the two charges was calculated only in the first supercell, whose k-point can distort them falsely.", "A state at a charge of +2 isn't counted, since a carrier is too loosely held for this method to be trusted on its energy.", "These numbers aren't settled, and are only for information. The charges that came out stable are +1 and −2. With the Fermi level at the valence-band top, the formation energy came out at 1.85 eV at a charge of −1. Counted from the valence-band top, the runs put the level (+1/−2) at 0.32 eV. In mid-gap the formation energy came out at 1.31 eV.", "The remaining notes are on the crystal's structure and ground state.", "In r²SCAN+rVV10, a gap as narrow as this crystal's is often half the real one, or less."]}, "run_times": {"this_property": ["Our DFT code, r²SCAN single point (16 atoms, 3×3×3 k-mesh): 13 s on 4 vCPUs (Intel Xeon 6975P-C).", "Our DFT code, r²SCAN single point (16 atoms, 98 k-points): 8 s on 16 vCPUs (AMD EPYC).", "Our DFT code, r²SCAN single point with band energies (16 atoms, 4×4×4 k-mesh, bands at 51 k-points): 17 s on 16 vCPUs (AMD EPYC).", "Our DFT code, r²SCAN single point with band energies, 4 runs (16 atoms, 4×4×4 k-mesh): from 19 s (bands at 4 k-points) to 55 s (bands at 25 k-points) on 4 vCPUs (Intel Xeon), summing to 2.6 min.", "Our DFT code, HSE06 single point with band energies (16 atoms, 50 k-points, bands at 3 k-points): 10 min on 16 vCPUs (Intel Xeon).", "Our DFT code, r²SCAN DFPT permittivity and Born charges with their ground state (16 atoms, 25 k-points): 45 min on 4 vCPUs (Intel Xeon Platinum 8488C).", "Our DFT code, r²SCAN DFPT Γ-point phonons with their ground state (16 atoms, 25 k-points): 39 min on 16 vCPUs (Intel Xeon).", "pydefect, finite-size charge corrections, 27 runs: 2 to 6 s each on 4 vCPUs, summing to 78 s.", "Its runs, timed or not, include those on the perfect crystal, and any on an element, but not those behind its hull of competing phases."]}}